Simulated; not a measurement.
{"formula": "Tl2Pb2Ge2O7", "space_group": "P-3m1", "property": "Bader charges", "method": {"name": "r²SCAN, with Bader's analysis of the density", "program": "our DFT code", "known_error": "In our tests on over 100 crystals, our DFT code's and VASP's mean charges of an element differed by 0.01 e in the median, and by about 0.3 e at most, in perchlorates, where our DFT code's match a calculation with all the electrons."}, "notes": ["Sites are numbered by element in the order of the structure's list, and are given only where an element's atoms differ by 0.05 e or more.", "A Bader charge is not an oxidation state: in a salt it's usually smaller, and in an alloy it also counts how the atoms share the space.", "Our own script averages the atoms' charges, and gives any maximum of the density on a bond between two like atoms of a non-metal or metalloid to those atoms.", "The values leave out spin–orbit coupling.", "The remaining notes are on the crystal's structure and ground state.", "The gap in r²SCAN is typically 20 to 30% too narrow, by our tests."], "values": {"mean_charges_e": {"Tl": 0.79, "Pb": 1.27, "Ge": 2.46, "O": -1.29}, "charges_of_unlike_sites_e": {"O1": -1.4, "O2": -1.27}, "mean_basin_volumes_Å3": {"Tl": 27.5, "Pb": 27.5, "Ge": 8.2, "O": 15.8}}, "structure": {"cell": {"a": 5.865, "c": 7.96}, "sites": [["Tl", "2d", "1/3", "2/3", 0.4165], ["Pb", "2d", "1/3", "2/3", 0.8827], ["Ge", "2c", 0, 0, 0.2235], ["O", "1a", 0, 0, 0], ["O", "6i", 0.1638, 0.8362, 0.71]], "relaxed_in": "r²SCAN", "starting_structure": "a calculated one, made by putting other elements into a structure from the Materials Project or the Crystallography Open Database and relaxing it with the learned potential PET-OMat"}, "ground_state": {"method": "r²SCAN", "program": "our DFT code", "energy_above_hull_meV_per_atom": 17, "magnetic_order": "none"}, "notes_on_the_results": {"notes": ["The remaining notes are on the crystal's structure and ground state.", "The crystal's relaxation began in space group P-3 with 13 atoms in the primitive cell, and ended within 0.03 Å of the higher symmetry of space group P-3m1."]}, "run_times": {"this_property": ["Our DFT code, r²SCAN single point with Bader charges (13 atoms, 192 k-points): 32 s on 4 vCPUs (Intel Xeon)."]}}